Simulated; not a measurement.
{"formula": "Y4SiSe3", "space_group": "Cmmm", "property": "relaxed structure and formation energy", "method": {"name": "r²SCAN", "program": "dft", "known_error": "On compounds other than oxides and halides in our tests, it missed measured formation enthalpies by 0.06 eV per atom and volumes by 1.6% on average. Its competing phases and elements may have used any of our builds. Put on one zero, their energies agreed within 0.13 meV per atom in nine of ten, but about one magnetic run in fifty ended in another state."}, "notes": ["A learned potential took the relaxation's first steps, and DFT finished it. No distortion of lower symmetry was looked for, except any that an order of spins or orbitals brings, so the crystal may be unstable against one.", "The hull is built from a list of measured and predicted phases of these elements, in the same method. Most of those were relaxed by a learned potential and then loosely by DFT, which in a few left the potential's cell as it was.", "In our tests the cohesive energies of 22 transition metals missed by 0.4 eV per atom on average, and a compound carries its elements' errors in proportion.", "The states at the Fermi level are averaged over about 0.1 eV.", "A label such as Y1 counts that element's sites, in the structure's order.", "The formation energy is relative to hcp Y (ferromagnetic in r²SCAN, unlike the real metal; the moments lower that metal by about 40 meV per Y atom), diamond Si and trigonal Se."], "values": {"formation_energy_eV_per_atom": -1.83, "energy_above_hull_meV_per_atom": 3, "cohesive_energy_eV_per_atom": 5.42, "band_gap_eV": 0.0, "states_at_fermi_level_per_eV_per_atom": 0.34, "unenhanced_sommerfeld_coefficient_mJ_per_K2_per_mol_of_atoms": 0.81, "density_g_per_cm3": 5.28, "volume_Å3_per_atom": 24.4, "magnetic_order": "none", "dimensions_of_bonding": 3, "is_polar": false, "nearest_neighbours_Å": {"Y–Si": 2.8, "Y–Se": 2.9}, "neighbours": {"Y1": "2 Si at 2.82 Å and 4 Se (2 at 2.90 and 2 at 2.98 Å)", "Y2": "1 Si at 2.80 Å and 5 Se (4 at 2.90 and 1 at 3.00 Å)", "Si": "6 Y (2 at 2.80 and 4 at 2.82 Å) [octahedron]", "Se1": "6 Y (4 at 2.98 and 2 at 3.00 Å)", "Se2": "6 Y at 2.90 Å"}, "shortest_distances_of_other_pairs_Å": {"Y–Y": 3.89}, "lowest_mixture_of_other_formulas": [{"formula": "Y10Si3Se7", "space_group": "C2/m", "share_of_atoms": 0.625, "formation_energy_eV_per_atom": -1.788, "structure_is_by_analogy": true}, {"formula": "Y6SiSe5", "space_group": "C2/m", "share_of_atoms": 0.375, "formation_energy_eV_per_atom": -1.91, "structure_is_from": "Alexandria"}], "energy_above_that_mixture_meV_per_atom": 3}, "structure": {"cell": {"a": 8.235, "b": 11.598, "c": 4.088}, "sites": [["Y", "4g", 0.2636, 0, 0], ["Y", "4j", 0, 0.259, 0.5], ["Si", "2c", 0.5, 0, 0.5], ["Se", "2d", 0, 0, 0.5], ["Se", "4e", 0.25, 0.25, 0]], "relaxed_in": "r²SCAN", "before_relaxation": {"source": "a calculated one from the Alexandria database", "space_group": "Cmmm", "cell": {"a": 8.249, "b": 11.633, "c": 4.096}, "sites": [["Y", "4g", 0.2637, 0, 0], ["Y", "4j", 0, 0.259, 0.5], ["Si", "2c", 0.5, 0, 0.5], ["Se", "2d", 0, 0, 0.5], ["Se", "4e", 0.25, 0.25, 0]]}}, "notes_on_the_results": {"notes": ["Through its 4 Se, Y1 shares edges with 5 Y, and corners with 10 Y (Y–Se–Y 86 to 180°). Through its 5 Se, Y2 shares edges with 8 Y, and corners with 9 Y (Y–Se–Y 86 to 180°). That count leaves out Si.", "Another structure of this formula, one built by analogy with a form of Y₄SiS₃, in space group I4/mmm, lies 5 meV per atom below the crystal, which counts as a tie, and has nearly the same volume.", "No lower state came from starting with parallel spins."]}, "run_times": {"relaxation_and_ground_state": ["The learned potential PET-MAD, first guess at the structure, which DFT may not use (8 atoms): 10 s on 4 vCPUs (AMD EPYC).", "r²SCAN single point, 5 runs (8 atoms): from 10 s (180 k-points, light settings) to 19 s (432 k-points) on 4 vCPUs, summing to 73 s.", "r²SCAN relaxation (8 atoms, 224 k-points, 4 steps): 8 s on 16 vCPUs (AMD EPYC).", "r²SCAN single point with band energies (8 atoms, 240 k-points, bands at 185 k-points): 10 s on 16 vCPUs (AMD EPYC).", "Together these used 10 vCPU-minutes."]}}